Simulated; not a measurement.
{"formula": "UFeGa", "space_group": "P-62m", "property": "electric field gradients and quadrupole couplings", "method": {"name": "r²SCAN", "program": "dft", "known_error": "In our tests on 74 crystals, none a known magnet or with a U, 83 quadrupole couplings lay typically 10% from the measured ones, but small ones can be far off, and in four salts with nearly degenerate d orbitals Fe's Mössbauer splittings were mostly 1.6 to 3 times too large."}, "notes": ["The gradients are for atoms at rest. Vzz is the tensor's principal value of largest size. A coupling is the size of eQVzz/h, for the isotope's tabulated quadrupole moment Q (Stone, IAEA, INDC(NDS)-0833, 2021). A site's number counts its element's sites in the structure's order.", "Spin–orbit coupling is left out, which can move the gradients at and beside U. In our tests it moved some heavy elements' by next to nothing, and Bi's in Bi₂Se₃ by over half.", "The remaining notes are on the crystal's structure and ground state.", "A real form can lie above another if it is made at high pressure or temperature. DFT can also misrank two forms, as r²SCAN puts rutile above anatase, and hcp Co above bcc.", "r²SCAN puts the magnetic metals Cr, Fe and Co too low in energy beside many of their compounds, so one that has been made can seem unstable, most of all where that element is among its competing phases.", "A partly filled 5f shell has several states in r²SCAN, and a calculation can end in one that is up to 0.1 eV per atom above the lowest, with another gap and another ranking of the magnetic orders. In our tests, r²SCAN's volumes for metals with moments on uranium ran from 4% too small to 7% too large.", "DFT can miss strong correlation in the 5f bands of uranium, so the real states at the Fermi level may be quite different.", "r²SCAN can give a metal moments that are too large, or that the real one lacks, and can choose the wrong order."], "caution": "Some of these results are doubtful; see the notes after them.", "structure": {"cell": {"a": 6.574, "c": 4.136}, "sites": [["U", "3f", 0.4301, 0, 0], ["Fe", "1a", 0, 0, 0], ["Fe", "2d", "1/3", "2/3", 0.5], ["Ga", "3g", 0.7661, 0, 0.5]], "relaxed_in": "r²SCAN", "starting_structure": "a calculated one from the Materials Project"}, "values": {"sites": {"U": {"Vzz_1e21_V_per_m2": null}, "Fe1": {"Vzz_1e21_V_per_m2": -3.46, "asymmetry": 0.62}, "Fe2": {"Vzz_1e21_V_per_m2": 1.12, "asymmetry": 0.15}, "Ga": {"Vzz_1e21_V_per_m2": -2.84, "asymmetry": 0.42, "Vzz_axis": "along c", "isotope": "69Ga", "quadrupole_coupling_size_MHz": 11.7, "highest_NQR_line_MHz": 6.04}}}, "ground_state": {"method": "r²SCAN", "program": "dft", "energy_above_hull_meV_per_atom": 132, "magnetic_order": "ferrimagnetic"}, "notes_on_the_results": {"notes": ["In 10²¹ V/m², Vzz comes out as +42.5 (asymmetry 0.45) at U. That isn't given as a value, since the f shell may be partly filled, and this calculation can't be relied on for which of its orbitals are filled.", "By Löwdin's projections, Ga's p orbital along the axis of Vzz holds 0.81 electrons, and the two across it 0.75 each on average. These counts move charge from anions to cations, so they compare only between sites with like neighbours, and to about 0.03 electron. In our tests an imbalance of under 0.2 electron followed the gradient poorly.", "At Fe1 and Fe2, a coarser mesh of k-points may change the gradient by up to a quarter, or by 0.04 × 10²¹ V/m² where it is small.", "The gradients are those of the magnetic state, whose order, uneven filling of the orbitals or slight distortion can give a site a gradient or an asymmetry that the structure's symmetry forbids. Where it makes a site's atoms differ, the largest is given. Vzz runs from −2.84 to −2.27 at Ga and from −33.5 to +42.5 at U. An NQR line leaves out the hyperfine field of that order, which would split it.", "The remaining notes are on the crystal's structure and ground state.", "The crystal lies 132 meV per atom above another structure of this formula, one from Alexandria in space group C2/m.", "The ground state's moments on uranium are the spins alone, without the orbital moments that spin–orbit coupling brings. The real moments on uranium, and their order, may be quite different, and in many such metals they vanish.", "In its magnetic order, a distortion strains the crystal by up to 0.5% and shifts atoms by up to 0.06 Å, which is averaged out in the structure that is given."]}, "run_times": {"this_property": ["r²SCAN single point with electric field gradients, 2 runs (9 atoms, spin-polarised): 5.3 min (1,200 k-points) and 13 min (2,560 k-points) on 16 vCPUs (AMD EPYC).", "r²SCAN single point (9 atoms, 576 k-points, spin-polarised): 3.1 min on 16 vCPUs (AMD EPYC).", "Together these used 5.6 vCPU-hours."]}}